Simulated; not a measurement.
{"formula": "Y6RuPd5", "space_group": "Cmmm", "property": "Mössbauer parameters", "of": {"nucleus": "99Ru"}, "method": {"name": "r²SCAN", "program": "dft", "known_error": "In our tests its isomer shifts missed 11 measured ones by 0.06 mm/s on average, of a range of 1.9."}, "notes": ["The parameters are for atoms at rest. Velocities are for the γ ray of 89.4 keV. The coupling is eQVzz, for the excited level's tabulated quadrupole moment Q of +231 mb (Stone, IAEA, INDC(NDS)-0833, 2021).", "The isomer shift is against Ru metal, from the density at the nucleus by a straight line that is fitted to the measured shifts of 11 sites. Four of those are complex ions, which we calculated in salts of our own choice. We haven't compared this nucleus's calculated couplings with measured ones."], "caution": "Some of these results are doubtful; see the notes after them.", "structure": {"cell": {"a": 4.933, "b": 14.767, "c": 6.943}, "sites": [["Y", "4k", 0, 0, 0.2444], ["Y", "8n", 0, 0.3362, 0.2469], ["Ru", "2b", 0.5, 0, 0], ["Pd", "2c", 0.5, 0, 0.5], ["Pd", "4i", 0, 0.1665, 0], ["Pd", "4j", 0, 0.1681, 0.5]], "relaxed_in": "r²SCAN", "starting_structure": "a calculated one from the Alexandria database"}, "values": {"sites": {"Ru": {"isomer_shift_mm_per_s": 0.04, "quadrupole_coupling_mm_per_s": 0.06}}}, "ground_state": {"method": "r²SCAN", "program": "dft", "energy_above_hull_meV_per_atom": 32, "magnetic_order": "none"}, "notes_on_the_results": {"notes": ["At Ru, a coarser mesh of k-points changes the quadrupole coupling by 0.02 mm/s.", "So its gradient, in 10²¹ V/m², isn't given as a value: Vzz = +0.74 along b and η = 0.88.", "By Löwdin's projections, Ru's d orbitals hold 7.60 electrons, and dxy + dx²−y² − (dxz + dyz)/2 − dz² is 0.00, with z along the axis of Vzz. These counts move charge from anions to cations, so they compare only between sites with like neighbours, and to about 0.03 electron. A positive imbalance makes Vzz more positive, but uneven p orbitals, which aren't counted, often outweigh it."]}, "run_times": {"this_property": ["r²SCAN single point with electric field gradients, 2 runs (12 atoms): 7 s (360 k-points) and 10 s (756 k-points) on 16 vCPUs (AMD EPYC).", "r²SCAN single point (12 atoms, 360 k-points): 14 s on 16 vCPUs (AMD EPYC).", "Together these used 8.3 vCPU-minutes."]}}